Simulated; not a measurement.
{"series": "Ions by the loss of Cl from MCl2(CO)2, in the gas", "what_changes": "the central atom, M", "about": "These values are gathered from the members' own records, and the series may have further members that aren't given here. A pair of members is compared in the methods that have both. The methods disagree on it if two put it in opposite orders, each by more than any stated margin, and it's otherwise too close to tell if one is within that margin. Signs are counted likewise. A percentage is null where the mean size is within the margin. Agreement between methods doesn't show that they're right.", "quantities": [{"quantity": "the threshold at 0 K of dissociative attachment, with the electron on what is lost, in eV", "methods_and_checks": ["A threshold is the least energy that an electron has to bring for the parts at rest, with no barrier or resonance calculated, and a negative one means that the step gives out energy. Single points in PySCF, in a triple-zeta basis with diffuse functions (quadruple zeta for CCSD(T)), on ωB97X-D3(BJ) structures, with a shared spin–orbit shift and, unless the value is vertical, zero-point energy. A member may never have been made. Each ion has the lowest form that any start reached. Other isomers weren't searched for, and may lie lower. Thresholds of attachment aren't checked against measurements."], "members": [{"member": "e⁻ + MoCl2(CO)2 → MoCl(CO)2 + Cl⁻", "note": "The methods disagree on the spin of MoCl(CO)2: the doublet is lower in B2GP-PLYP-D3(BJ), by up to 0.02 eV. The relaxed MoCl(CO)2 is taken as the quartet in every method.", "ωB97M-V": 0.4, "PBE0-D3(BJ)": 0.5, "r²SCAN-D4": 0.63, "B2GP-PLYP-D3(BJ)": 0.56, "CCSD(T)": 0.44}, {"member": "e⁻ + FeCl2(CO)2 → FeCl(CO)2 + Cl⁻", "note": "The methods disagree on the spin of FeCl(CO)2: the doublet is lower in r²SCAN-D4 and B2GP-PLYP-D3(BJ), by up to 0.22 eV. The relaxed FeCl(CO)2 is taken as the quartet in every method. In the reference determinant of B2GP-PLYP-D3(BJ), FeCl(CO)2 is a mixture of spins (⟨S²⟩ is 4.12, against 3.75 for a pure quartet), which makes B2GP-PLYP-D3(BJ) less sure.", "ωB97M-V": -0.11, "PBE0-D3(BJ)": -0.24, "r²SCAN-D4": -0.47, "B2GP-PLYP-D3(BJ)": -0.12, "CCSD(T)": -0.02}, {"member": "e⁻ + RuCl2(CO)2 → RuCl(CO)2 + Cl⁻", "ωB97M-V": -0.77, "PBE0-D3(BJ)": -0.69, "r²SCAN-D4": -0.59, "B2GP-PLYP-D3(BJ)": -0.7, "CCSD(T)": -0.7}, {"member": "e⁻ + PtCl2(CO)2 → PtCl(CO)2 + Cl⁻", "ωB97M-V": -0.26, "PBE0-D3(BJ)": -0.19, "r²SCAN-D4": -0.2, "B2GP-PLYP-D3(BJ)": -0.16, "CCSD(T)": -0.17}], "agreement": {"margin": 0.05, "all methods": {"on_each_member's_sign": {"agree": 3, "disagree": 0, "too_close_to_tell": 1}, "on_each_pair's_order": {"agree": 5, "disagree": 1}}, "PBE0-D3(BJ) against ωB97M-V": {"on_each_member's_sign": {"agree": 4, "disagree": 0}, "on_each_pair's_order": {"agree": 5, "disagree": 0, "too_close_to_tell": 1}, "mean_difference": 0.03, "mean_absolute_difference_as_percent_of_the_mean_size": 24.7, "mean_absolute_difference_in_changes_between_members_as_percent_of_their_mean_size": 19.1}, "r²SCAN-D4 against ωB97M-V": {"on_each_member's_sign": {"agree": 4, "disagree": 0}, "on_each_pair's_order": {"agree": 5, "disagree": 1}, "mean_difference": 0.0275, "mean_absolute_difference_as_percent_of_the_mean_size": 53.9, "mean_absolute_difference_in_changes_between_members_as_percent_of_their_mean_size": 51.6}, "B2GP-PLYP-D3(BJ) against ωB97M-V": {"on_each_member's_sign": {"agree": 4, "disagree": 0}, "on_each_pair's_order": {"agree": 5, "disagree": 0, "too_close_to_tell": 1}, "mean_difference": 0.08, "mean_absolute_difference_as_percent_of_the_mean_size": 22.1, "mean_absolute_difference_in_changes_between_members_as_percent_of_their_mean_size": 14.8}, "CCSD(T) against ωB97M-V": {"on_each_member's_sign": {"agree": 3, "disagree": 0, "too_close_to_tell": 1}, "on_each_pair's_order": {"agree": 6, "disagree": 0}, "mean_difference": 0.0725, "mean_absolute_difference_as_percent_of_the_mean_size": 18.8, "mean_absolute_difference_in_changes_between_members_as_percent_of_their_mean_size": 4.6}}}, {"quantity": "the threshold at 0 K of dissociative ionisation, in eV", "methods_and_checks": ["A threshold is the least energy that an electron has to bring for the parts at rest, with no barrier or resonance calculated, and a negative one means that the step gives out energy. Single points in PySCF, in a triple-zeta basis with diffuse functions (quadruple zeta for CCSD(T)), on ωB97X-D3(BJ) structures, with a shared spin–orbit shift and, unless the value is vertical, zero-point energy. A member may never have been made. Each ion has the lowest form that any start reached. Other isomers weren't searched for, and may lie lower. The check that follows covers only the members that are marked as within it. On 16 measured thresholds of dissociative ionisation (of halomethanes, three hydrides and three carbonyls), ωB97M-V is off by a mean of 0.25 eV (2.1%), which passes the limit of 3% that was set beforehand, as do its trends."], "members": [{"member": "e⁻ + MoCl2(CO)2 → MoCl(CO)2⁺ + Cl + 2 e⁻", "note": "The quintet of MoCl(CO)2⁺ lies too close to its triplet to be sure of its spin.", "ωB97M-V": 11.78, "PBE0-D3(BJ)": 11.93, "r²SCAN-D4": 12.11, "B2GP-PLYP-D3(BJ)": 11.94, "CCSD(T)": 11.88}, {"member": "e⁻ + FeCl2(CO)2 → FeCl(CO)2⁺ + Cl + 2 e⁻", "ωB97M-V": 11.17, "PBE0-D3(BJ)": 11.15, "r²SCAN-D4": 11.36, "B2GP-PLYP-D3(BJ)": 11.08, "CCSD(T)": 11.2}, {"member": "e⁻ + PtCl2(CO)2 → PtCl(CO)2⁺ + Cl + 2 e⁻", "ωB97M-V": 11.75, "PBE0-D3(BJ)": 11.78, "r²SCAN-D4": 11.88, "B2GP-PLYP-D3(BJ)": 11.79, "CCSD(T)": 11.75}], "agreement": {"margin": 0.05, "all methods": {"on_each_member's_sign": {"agree": 3, "disagree": 0}, "on_each_pair's_order": {"agree": 2, "disagree": 0, "too_close_to_tell": 1}}, "PBE0-D3(BJ) against ωB97M-V": {"on_each_member's_sign": {"agree": 3, "disagree": 0}, "on_each_pair's_order": {"agree": 2, "disagree": 0, "too_close_to_tell": 1}, "mean_difference": 0.0533, "mean_absolute_difference_as_percent_of_the_mean_size": 0.6, "mean_absolute_difference_in_changes_between_members_as_percent_of_their_mean_size": 27.9}, "r²SCAN-D4 against ωB97M-V": {"on_each_member's_sign": {"agree": 3, "disagree": 0}, "on_each_pair's_order": {"agree": 2, "disagree": 0, "too_close_to_tell": 1}, "mean_difference": 0.217, "mean_absolute_difference_as_percent_of_the_mean_size": 1.9, "mean_absolute_difference_in_changes_between_members_as_percent_of_their_mean_size": 32.8}, "B2GP-PLYP-D3(BJ) against ωB97M-V": {"on_each_member's_sign": {"agree": 3, "disagree": 0}, "on_each_pair's_order": {"agree": 2, "disagree": 0, "too_close_to_tell": 1}, "mean_difference": 0.0367, "mean_absolute_difference_as_percent_of_the_mean_size": 0.8, "mean_absolute_difference_in_changes_between_members_as_percent_of_their_mean_size": 41.0}, "CCSD(T) against ωB97M-V": {"on_each_member's_sign": {"agree": 3, "disagree": 0}, "on_each_pair's_order": {"agree": 2, "disagree": 0, "too_close_to_tell": 1}, "mean_difference": 0.0433, "mean_absolute_difference_as_percent_of_the_mean_size": 0.4, "mean_absolute_difference_in_changes_between_members_as_percent_of_their_mean_size": 16.4}}}, {"quantity": "the threshold at 0 K of dissociative attachment, with the electron on what remains, in eV", "methods_and_checks": ["A threshold is the least energy that an electron has to bring for the parts at rest, with no barrier or resonance calculated, and a negative one means that the step gives out energy. Single points in PySCF, in a triple-zeta basis with diffuse functions (quadruple zeta for CCSD(T)), on ωB97X-D3(BJ) structures, with a shared spin–orbit shift and, unless the value is vertical, zero-point energy. A member may never have been made. Each ion has the lowest form that any start reached. Other isomers weren't searched for, and may lie lower. Thresholds of attachment aren't checked against measurements."], "members": [{"member": "e⁻ + MoCl2(CO)2 → MoCl(CO)2⁻ + Cl", "ωB97M-V": 1.71, "PBE0-D3(BJ)": 1.57, "r²SCAN-D4": 1.66, "B2GP-PLYP-D3(BJ)": 1.37, "CCSD(T)": 1.39}, {"member": "e⁻ + FeCl2(CO)2 → FeCl(CO)2⁻ + Cl", "note": "ωB97M-V is 0.39 eV from CCSD(T) for this value, so the main value is unsure. CCSD(T) is unsure, since its triples move it by 0.70 eV for this value. Its own record has more doubts.", "ωB97M-V": 1.66, "PBE0-D3(BJ)": 1.23, "r²SCAN-D4": 0.57, "B2GP-PLYP-D3(BJ)": 1.47, "CCSD(T)": 1.28}, {"member": "e⁻ + PtCl2(CO)2 → PtCl(CO)2⁻ + Cl", "ωB97M-V": 0.34, "PBE0-D3(BJ)": 0.27, "r²SCAN-D4": 0.23, "B2GP-PLYP-D3(BJ)": 0.06, "CCSD(T)": 0.22}], "agreement": {"margin": 0.05, "all methods": {"on_each_member's_sign": {"agree": 3, "disagree": 0}, "on_each_pair's_order": {"agree": 2, "disagree": 1}}, "PBE0-D3(BJ) against ωB97M-V": {"on_each_member's_sign": {"agree": 3, "disagree": 0}, "on_each_pair's_order": {"agree": 2, "disagree": 0, "too_close_to_tell": 1}, "mean_difference": -0.213, "mean_absolute_difference_as_percent_of_the_mean_size": 17.3, "mean_absolute_difference_in_changes_between_members_as_percent_of_their_mean_size": 26.3}, "r²SCAN-D4 against ωB97M-V": {"on_each_member's_sign": {"agree": 3, "disagree": 0}, "on_each_pair's_order": {"agree": 2, "disagree": 0, "too_close_to_tell": 1}, "mean_difference": -0.417, "mean_absolute_difference_as_percent_of_the_mean_size": 33.7, "mean_absolute_difference_in_changes_between_members_as_percent_of_their_mean_size": 75.9}, "B2GP-PLYP-D3(BJ) against ωB97M-V": {"on_each_member's_sign": {"agree": 3, "disagree": 0}, "on_each_pair's_order": {"agree": 2, "disagree": 0, "too_close_to_tell": 1}, "mean_difference": -0.27, "mean_absolute_difference_as_percent_of_the_mean_size": 21.8, "mean_absolute_difference_in_changes_between_members_as_percent_of_their_mean_size": 10.9}, "CCSD(T) against ωB97M-V": {"on_each_member's_sign": {"agree": 3, "disagree": 0}, "on_each_pair's_order": {"agree": 2, "disagree": 0, "too_close_to_tell": 1}, "mean_difference": -0.273, "mean_absolute_difference_as_percent_of_the_mean_size": 22.1, "mean_absolute_difference_in_changes_between_members_as_percent_of_their_mean_size": 19.0}}}]}